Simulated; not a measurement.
{"formula": "RbSbB2O6", "space_group": "Cc", "property": "band gap", "method": {"name": "HSE06, without phonons or spin–orbit coupling, but for the values that name the coupling", "program": "dft"}, "notes": ["The change that spin–orbit coupling makes to the gap is from HSE06 made self-consistent with it.", "Coordinates of k are in the reciprocal axes of the conventional cell."], "caution": "The crystal's structure or ground state is in some doubt; see the notes after the results.", "structure": {"cell": {"a": 11.761, "b": 7.181, "c": 7.447, "beta": 125.39}, "sites": [["Rb", "4a", 0, 0.0218, 0], ["Sb", "4a", 0.0923, 0.4862, 0.8337], ["B", "4a", 0.2928, 0.1333, 0.0046], ["B", "4a", 0.3253, 0.2067, 0.5923], ["O", "4a", 0.0939, 0.4187, 0.089], ["O", "4a", 0.1935, 0.2568, 0.8624], ["O", "4a", 0.2463, 0.0513, 0.4768], ["O", "4a", 0.2699, 0.3804, 0.5375], ["O", "4a", 0.4272, 0.1828, 0.154], ["O", "4a", 0.4633, 0.1971, 0.764]], "relaxed_in": "r²SCAN", "starting_structure": "a measured one from the Crystallography Open Database"}, "values": {"band_gap_eV": 4.87, "gap_type": "indirect", "valence_top_at": "zone-boundary point k = (1, 0, 0)", "conduction_bottom_at": "Γ", "least_direct_gap_eV": 5.14, "least_direct_gap_at": "Γ", "band_gap_with_spin_orbit_eV": 4.87, "least_direct_gap_with_spin_orbit_eV": 5.14}, "ground_state": {"method": "r²SCAN", "program": "dft", "energy_above_hull_meV_per_atom": 0, "band_gap_eV": 3.73, "band_gap_with_spin_orbit_eV": 3.74, "magnetic_order": "none"}, "notes_on_the_results": {"notes": ["The remaining notes are on the crystal's structure and ground state.", "Learned potentials relaxed some other structures of this formula and put them higher, and DFT didn't calculate them, so one may still be lower."], "on_the_method": {"known_error": "In our tests on crystals other than halides to which it gave 4 to 6 eV, HSE06 missed 14 measured band gaps by 0.4 eV on average, nearly always too narrow, and 28 edges of absorption by as much, either way."}}, "run_times": {"this_property": ["HSE06 single point with band energies (20 atoms, 3×3×3 k-mesh, bands at 5 k-points): 31 s on 16 vCPUs (AMD EPYC).", "HSE06 single point (20 atoms, 16 k-points): 15 s on 16 vCPUs (AMD EPYC).", "HSE06+SOC single point (20 atoms, 16 k-points): 76 s on 16 vCPUs (AMD EPYC).", "Together these used 33 vCPU-minutes."]}}